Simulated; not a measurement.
{"formula": "La2CuPdO6", "space_group": "P2_1/c", "property": "electronic permittivity and Born charges", "method": {"name": "HSE06 perturbation theory, with the ions held, on the structure from r²SCAN, in its magnetic order", "program": "dft", "known_error": "In our tests of HSE06 on 15 magnetic insulators, beside four in which it gave no value or didn't finish, the electronic permittivity was typically 6% from the measured one, and no crystal's mean error was much over 10%, except in two compounds of Eu, whose values were 20 and 51% too high."}, "notes": ["HSE06, or a U, can also open a gap in a crystal that is really a metal, and an insulator's response then doesn't apply to it.", "The indices and the reflectance, at normal incidence, hold well below the gap and above the vibrations, and the polarisability is by Clausius and Mossotti's relation. A single permittivity is a mean over directions, and the single index and the reflectance follow from the mean electronic permittivity. The principal indices are listed lowest first, and the birefringence is their spread.", "Tensors have x along a and y in the plane of a and b, and a Born tensor is that of the atom at its site's listed position, with a row for each direction of the field. An element's sites are numbered in the structure's order.", "The structure's stability wasn't tested in HSE06.", "The remaining notes are on the crystal's structure and ground state.", "Without a U, r²SCAN can turn an insulating oxide or halide with moments into a metal.", "r²SCAN can give a metal moments that are too large, or that the real one lacks, and can choose the wrong order."], "caution": "Some of these results are doubtful; see the notes after them.", "values": {"electronic_permittivity": 7.16, "refractive_index": 2.68, "principal_refractive_indices": [2.562, 2.723, 2.739], "birefringence": 0.177, "reflectance_below_the_gap": 0.208, "electronic_polarisability_Å3_per_formula_unit": 19.8, "electronic_permittivity_tensor": [[7.39, 0, -0.14], [0, 7.5, 0], [-0.14, 0, 6.59]], "born_charges_e": [{"site": "La", "mean": 4.25, "tensor": [[4.41, -0.38, -0.39], [-0.33, 4.22, 0.02], [0.16, 0.26, 4.12]]}, {"site": "Cu", "mean": 2.95, "tensor": [[2.64, 0.06, 0.23], [0.05, 2.85, 0.04], [-0.66, 0.14, 3.36]]}, {"site": "Pd", "mean": 3.01, "tensor": [[2.85, -0.38, -0.79], [0.29, 2.92, -0.03], [0.4, -0.14, 3.25]]}, {"site": "O1", "mean": -2.44, "tensor": [[-2.04, -0.2, -0.2], [-0.27, -1.76, 0.12], [-0.36, 0.11, -3.53]]}, {"site": "O2", "mean": -2.38, "tensor": [[-2.85, 0.26, 0.39], [0.71, -2.33, -0.35], [0.11, 0.05, -1.97]]}, {"site": "O3", "mean": -2.4, "tensor": [[-2.26, -0.75, 0.48], [-0.36, -3.01, 0.65], [0.22, 0.25, -1.93]]}]}, "structure": {"cell": {"a": 5.588, "b": 5.64, "c": 9.597, "beta": 125.53}, "sites": [["La", "4e", 0.2585, 0.0439, 0.7497], ["Cu", "2a", 0, 0, 0], ["Pd", "2d", 0.5, 0, 0.5], ["O", "4e", 0.1659, 0.0172, 0.2475], ["O", "4e", 0.2549, 0.7118, 0.0431], ["O", "4e", 0.3316, 0.212, 0.0429]], "relaxed_in": "r²SCAN", "starting_structure": "a calculated one from the Alexandria database"}, "ground_state": {"method": "r²SCAN", "program": "dft", "energy_above_hull_meV_per_atom": 0, "magnetic_order": "ferromagnetic"}, "notes_on_the_results": {"notes": ["The crystal has no gap in r²SCAN, and a separate run found one of 1.01 eV in HSE06.", "Where the gap without exact exchange is narrow or closed, as it is here, HSE06's electronic permittivity can be far off."]}, "run_times": {"this_property": ["HSE06 single point (20 atoms, 36 k-points, spin-polarised): 43 s on 16 vCPUs (AMD EPYC).", "HSE06 DFPT permittivity and Born charges with their ground state (20 atoms, 36 k-points, further k-points of its own for the field's response, spin-polarised): 11 min on 32 vCPUs (AMD EPYC).", "Together these used 6.0 vCPU-hours."]}}